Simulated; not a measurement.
{"formula": "RbHgBeF6", "space_group": "C2", "property": "relaxed structure and formation energy", "method": {"name": "r²SCAN", "program": "dft", "known_error": "On oxides and halides in our tests, it missed measured formation enthalpies by 0.07 eV per atom and volumes by 1% on average. Its competing phases and elements may have used any of our builds. Put on one zero, their energies agreed within 0.13 meV per atom in nine of ten, but about one magnetic run in fifty ended in another state."}, "notes": ["The values with spin–orbit coupling rest on a further run, with no atom moved and the spins started along c. All the others leave it out.", "The hull is built from a list of measured and predicted phases of these elements, in the same method. Most of those were relaxed by a learned potential and then loosely by DFT, which in a few left the potential's cell as it was.", "A label such as F1 counts that element's sites, in the structure's order.", "The formation energy is relative to bcc Rb, solid Hg, hcp Be and F₂ molecules.", "Our list of phases has no other structure of this formula, so none was compared.", "Its gap is called direct or indirect in the zone of the magnetic cell, which is twice as large as the crystal's primitive cell and folds its bands.", "r²SCAN can choose the wrong magnetic order, or give one to a crystal that really has none."], "caution": "Some of these results are doubtful; see the notes after them.", "structure": {"cell": {"a": 5.389, "b": 9.197, "c": 5.885, "beta": 92.06}, "sites": [["Rb", "2a", 0, 0, 0], ["Hg", "2b", 0, 0.2916, 0.5], ["Be", "2b", 0, 0.6155, 0.5], ["F", "4c", 0.1822, 0.5164, 0.3772], ["F", "4c", 0.1612, 0.7127, 0.6672], ["F", "4c", 0.1703, 0.2895, 0.8064]], "relaxed_in": "r²SCAN", "before_relaxation": {"source": "a calculated one from the Alexandria database", "space_group": "C2", "cell": {"a": 5.193, "b": 10.322, "c": 6.044, "beta": 94.54}, "sites": [["Rb", "2a", 0, 0, 0], ["Hg", "2b", 0, 0.2819, 0.5], ["Be", "2b", 0, 0.5709, 0.5], ["F", "4c", 0.1585, 0.479, 0.3538], ["F", "4c", 0.1961, 0.6529, 0.6527], ["F", "4c", 0.2156, 0.276, 0.7972]]}}, "values": {"formation_energy_eV_per_atom": -2.403, "energy_above_hull_meV_per_atom": 49, "cohesive_energy_eV_per_atom": 3.55, "band_gap_eV": 0.73, "gap_is_direct": false, "least_direct_gap_eV": 0.83, "density_g_per_cm3": 4.66, "volume_Å3_per_atom": 16.19, "magnetic_order": "antiferromagnetic", "kind_of_order_is_decided_in_this_method": true, "net_moment_μB_per_formula_unit": 0.0, "formation_energy_with_spin_orbit_eV_per_atom": -2.409, "band_gap_with_spin_orbit_eV": 0.69, "dimensions_of_bonding": 3, "is_polar": true, "nearest_neighbours_Å": {"Be–F": 1.54, "Hg–F": 1.99, "Rb–F": 2.84}, "neighbours": {"Rb": "8 F at 2.84 to 3.28 Å [2 more F at 3.42 Å]", "Hg": "6 F (2 at 1.99, 2 at 2.23 and 2 at 2.41 Å)", "Be": "4 F (2 at 1.54 and 2 at 1.57 Å) [BeF₄ tetrahedron, angles 106 to 113°]", "F1": "1 Be at 1.54 Å, 1 Hg at 2.41 Å and 1 Rb at 2.86 Å", "F2": "1 Be at 1.57 Å, 1 Hg at 2.23 Å and 1 Rb at 3.28 Å", "F3": "1 Hg at 1.99 Å and 2 Rb at 2.84 and 3.05 Å"}, "shortest_distances_of_other_pairs_Å": {"Hg–Be": 2.98, "Rb–Hg": 3.98}, "lowest_mixture_of_other_formulas": [{"formula": "RbBe2F5", "space_group": "P1", "share_of_atoms": 0.444, "formation_energy_eV_per_atom": -3.434, "structure_is_from": "the Materials Project"}, {"formula": "RbHg2F8", "space_group": "P-1", "share_of_atoms": 0.306, "formation_energy_eV_per_atom": -1.542, "structure_is_by_analogy": true}, {"formula": "RbHgF4", "space_group": "C2/c", "share_of_atoms": 0.167, "formation_energy_eV_per_atom": -1.924, "structure_is_from": "Alexandria"}, {"formula": "HgF2", "space_group": "Fm-3m", "share_of_atoms": 0.083, "formation_energy_eV_per_atom": -1.614, "structure_is_from": "the Materials Project"}], "energy_above_that_mixture_meV_per_atom": 49}, "notes_on_the_results": {"notes": ["DFT reaches this structure both by itself and after a learned potential has taken the relaxation's first steps. No distortion of lower symmetry was looked for, except any that an order of spins or orbitals brings, so the crystal may be unstable against one.", "The crystal's relaxation moved far from the starting structure.", "Through its 6 F, Hg shares an edge with 1 Be, and corners with 2 Be. Through its 4 F, Be shares an edge with 1 Hg, and corners with 2 Hg. That count leaves out Rb.", "Where a spin is spread over several atoms, as here, the gap in r²SCAN was typically about half of HSE06's in our tests."]}, "run_times": {"relaxation_and_ground_state": ["The learned potential PET-MAD, first guess at the structure, which DFT may not use (9 atoms): 12 s on 4 vCPUs (AMD EPYC).", "r²SCAN single point, 14 runs: from 9 s (9 atoms, 96 k-points, light settings) to 28 s (9 atoms, 96 k-points, spin-polarised, light settings) on 4 vCPUs (Intel Xeon), summing to 4.4 min.", "r²SCAN single point, 8 runs (spin-polarised): from 7 s to 17 s (both of those: 9 atoms, 256 k-points) on 16 vCPUs, summing to 93 s.", "r²SCAN relaxation, 5 runs (spin-polarised): from 8 s (9 atoms, 60 k-points, 8 steps) to 18 s (9 atoms, 128 k-points, 8 steps) on 16 vCPUs, summing to 64 s.", "r²SCAN single point with band energies, 3 runs (18 atoms, spin-polarised): from 13 s (40 k-points, bands at 14 k-points) to 63 s (128 k-points, bands at 159 k-points) on 16 vCPUs (Intel Xeon), summing to 2.1 min.", "r²SCAN+SOC single point with band energies (18 atoms, 40 k-points, bands at 14 k-points): 31 s on 16 vCPUs (Intel Xeon).", "Together these used 1.7 vCPU-hours."]}}